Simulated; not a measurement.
{"series": "Zr(N(CH3)2)3(Cp)* → Zr(CH3NCH2)(N(CH3)2)2(Cp)* + H* (Cp is cyclopentadienyl, C5H5), on the clean faces of conductors", "what_changes": "the face", "about": "These values are gathered from the members' own records, and the series may have further members that aren't given here. A pair of members is compared in the methods that have both. The methods disagree on it if two put it in opposite orders, each by more than any stated margin, and it's otherwise too close to tell if one is within that margin. Signs are counted likewise. A percentage is null where the mean size is within the margin. Agreement between methods doesn't show that they're right.", "quantities": [{"quantity": "the reaction's energy, in eV", "methods_and_checks": ["Plane-wave PAW DFT. rev-vdW-DF2 made the structures and vibrations, from starts that learned potentials proposed, and r²SCAN+rVV10, optB88-vdW and RPBE are single points on those structures. optB88-vdW is close kin to rev-vdW-DF2, so their agreement shows little, and RPBE has no dispersion, so it binds large fragments too weakly. A star marks what is adsorbed. Each fragment is alone in its cell on a clean face, where a film that grows is crowded and rough. Energies are electronic, with no zero-point energy unless they say so. Against 9 binding energies of H, O and small molecules on Ru, Rh and Ir, derived from measurements, the mean absolute error was 0.33 eV (29% of the mean size) in rev-vdW-DF2, 0.49 (43%) in r²SCAN+rVV10, 0.33 (29%) in optB88-vdW and 0.29 (25%) in RPBE. In rev-vdW-DF2, all of them were too strong. RPBE's error is mostly that of NH₃ and two alkanes, which it binds too weakly or not at all. In rev-vdW-DF2, 7 differences between them of over 0.2 eV (0.61 on average) were 25% off, and 100% had the right sign. So rev-vdW-DF2 missed our pass mark (0.2 eV and 25%, with differences under 50% off and 85% right in sign). Trends between faces are barely tested. No measured case had a halogen, a precursor or a large ligand, or was on Mo or a compound. In all 26 whole reactions that were checked against tabulated enthalpies (of metal halides, carbonyls and RuO₄), all four methods put the way from the gaseous precursor to the film too far uphill, by a mean 1.6 to 1.9 eV a molecule (47% to 57% of the mean size). Their spread doesn't show this error, and how it's shared among the steps is unknown."], "members": [{"member": "D0₂₃-ZrAl₃(110)", "note": "Zr(N(CH3)2)3(Cp)* is taken as it lands from the gas, with no full bond from its Zr to the slab. A form with one may be much lower, and may be the one in which it lands on another face.", "rev-vdW-DF2": -0.61, "r²SCAN+rVV10": -0.64, "optB88-vdW": -0.6, "RPBE": -0.22}, {"member": "ZrSi₂(021)", "note": "Zr(N(CH3)2)3(Cp)* is taken as it lands from the gas, with no full bond from its Zr to the slab. A form with one may be much lower, and may be the one in which it lands on another face.", "rev-vdW-DF2": -1.14, "r²SCAN+rVV10": -1.28, "optB88-vdW": -0.97, "RPBE": -0.14}], "agreement": {"margin": 0.05, "all methods but RPBE": {"on_each_member's_sign": {"agree": 2, "disagree": 0}, "on_each_pair's_order": {"agree": 1, "disagree": 0}}, "all methods": {"on_each_member's_sign": {"agree": 2, "disagree": 0}, "on_each_pair's_order": {"agree": 0, "disagree": 1}}, "r²SCAN+rVV10 against rev-vdW-DF2": {"on_each_member's_sign": {"agree": 2, "disagree": 0}, "on_each_pair's_order": {"agree": 1, "disagree": 0}, "mean_difference": -0.085, "mean_absolute_difference_as_percent_of_the_mean_size": 9.7, "mean_absolute_difference_in_changes_between_members_as_percent_of_their_mean_size": 20.8}, "optB88-vdW against rev-vdW-DF2": {"on_each_member's_sign": {"agree": 2, "disagree": 0}, "on_each_pair's_order": {"agree": 1, "disagree": 0}, "mean_difference": 0.09, "mean_absolute_difference_as_percent_of_the_mean_size": 10.3, "mean_absolute_difference_in_changes_between_members_as_percent_of_their_mean_size": 30.2}, "RPBE against rev-vdW-DF2": {"on_each_member's_sign": {"agree": 2, "disagree": 0}, "on_each_pair's_order": {"agree": 0, "disagree": 1}, "mean_difference": 0.695, "mean_absolute_difference_as_percent_of_the_mean_size": 79.4, "mean_absolute_difference_in_changes_between_members_as_percent_of_their_mean_size": 115.1}}}, {"quantity": "the barrier, as the rise from the reactants to the highest of them, the top and the products, in eV", "methods_and_checks": ["Plane-wave PAW DFT. rev-vdW-DF2 made the structures and vibrations, from starts that learned potentials proposed, and r²SCAN+rVV10, optB88-vdW and RPBE are single points on those structures. optB88-vdW is close kin to rev-vdW-DF2, so their agreement shows little, and RPBE has no dispersion, so it binds large fragments too weakly. A star marks what is adsorbed. Each fragment is alone in its cell on a clean face, where a film that grows is crowded and rough. Energies are electronic, with no zero-point energy unless they say so. Against 15 barriers of small molecules on Ru, Rh, Ir and NiAl, derived from measurements (three are those of functionals that match molecular beams, one of them RPBE), the mean absolute error was 0.41 eV (46% of the mean size) in rev-vdW-DF2, 0.50 (55%) in r²SCAN+rVV10, 0.35 (39%) in optB88-vdW and 0.16 (18%) in RPBE. On average rev-vdW-DF2 put the 7 from the gas 0.56 eV (77%) too low, the 5 splittings on the surface 0.29 eV (31%) too low and the 3 recombinations 0.28 eV (22%) too high. In rev-vdW-DF2, 29 differences between them of over 0.2 eV (0.87 on average) were 58% off, and 86% had the right sign. So rev-vdW-DF2 missed our pass mark (0.2 eV and 25%, with differences under 50% off and 85% right in sign). RPBE met it. Trends between faces are barely tested. No measured case had a halogen, a precursor or a large ligand, or was on Mo or a silicide. In all 26 whole reactions that were checked against tabulated enthalpies (of metal halides, carbonyls and RuO₄), all four methods put the way from the gaseous precursor to the film too far uphill, by a mean 1.6 to 1.9 eV a molecule (47% to 57% of the mean size). Their spread doesn't show this error, and how it's shared among the steps is unknown."], "members": [{"member": "D0₂₃-ZrAl₃(110)", "note": "Zr(N(CH3)2)3(Cp)* is taken as it lands from the gas, with no full bond from its Zr to the slab. A form with one may be much lower, and may be the one in which it lands on another face.", "rev-vdW-DF2": 0.68, "r²SCAN+rVV10": 0.76, "optB88-vdW": 0.73, "RPBE": 1.06}, {"member": "ZrSi₂(021)", "note": "In DFT a rough band between a minimum of the reactants and one of the products showed no saddle above both, so the top is the highest minimum on it. Zr(N(CH3)2)3(Cp)* is taken as it lands from the gas, with no full bond from its Zr to the slab. A form with one may be much lower, and may be the one in which it lands on another face.", "rev-vdW-DF2": 0.85, "r²SCAN+rVV10": 0.88, "optB88-vdW": 0.89, "RPBE": 1.17}], "agreement": {"margin": 0.05, "all methods but RPBE": {"on_each_member's_sign": {"agree": 2, "disagree": 0}, "on_each_pair's_order": {"agree": 1, "disagree": 0}}, "all methods": {"on_each_member's_sign": {"agree": 2, "disagree": 0}, "on_each_pair's_order": {"agree": 1, "disagree": 0}}, "r²SCAN+rVV10 against rev-vdW-DF2": {"on_each_member's_sign": {"agree": 2, "disagree": 0}, "on_each_pair's_order": {"agree": 1, "disagree": 0}, "mean_difference": 0.055, "mean_absolute_difference_as_percent_of_the_mean_size": 7.2, "mean_absolute_difference_in_changes_between_members_as_percent_of_their_mean_size": 29.4}, "optB88-vdW against rev-vdW-DF2": {"on_each_member's_sign": {"agree": 2, "disagree": 0}, "on_each_pair's_order": {"agree": 1, "disagree": 0}, "mean_difference": 0.045, "mean_absolute_difference_as_percent_of_the_mean_size": 5.9, "mean_absolute_difference_in_changes_between_members_as_percent_of_their_mean_size": 5.9}, "RPBE against rev-vdW-DF2": {"on_each_member's_sign": {"agree": 2, "disagree": 0}, "on_each_pair's_order": {"agree": 1, "disagree": 0}, "mean_difference": 0.35, "mean_absolute_difference_as_percent_of_the_mean_size": 45.8, "mean_absolute_difference_in_changes_between_members_as_percent_of_their_mean_size": 35.3}}}]}